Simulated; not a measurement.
{"formula": "AuSb2As2", "space_group": "C2/m", "property": "optical response and colour of a metal", "method": {"name": "r²SCAN+rVV10", "program": "dft", "known_error": "In our tests on 21 metals, its reflectance near 633 nm missed the measured one by 4 percentage points in the median, but by 19 to 28 in copper, TiN and AuAl₂, and in an earlier test by 38 in VN."}, "notes": ["The spectrum is that of independent particles, without local fields or spin–orbit coupling. The free electrons' damping isn't calculated, but taken as 0.1 eV. The transitions between bands are smeared by 0.1 eV, and their lifetimes, which would smooth peaks and dips, are left out.", "A reflectance is a flat surface's at normal incidence, and the colour is that of its mirror reflection in daylight. They and ε are means over polarisations. The film is free-standing and has that mean ε, and the sunlight is AM1.5G. The sphere is far smaller than the wavelength, and a value for a range is a mean over photon energy.", "r²SCAN+rVV10 puts the filled d bands of Au too high, so any transitions from them begin too low, in a true metal by some tenths of an eV.", "The lowest plasmon is taken as the first energy at which ε₁ rises through zero with an ε₂ under 2, or under 5 if that zero is sharp. The strongest peak of energy loss can lie far higher. Over 8 eV ε₁ often grazes zero, so the plasmon can be many eV wide, and another zero could have counted. Its energy hasn't been tested against measurement."], "structure": {"cell": {"a": 12.186, "b": 4.008, "c": 5.153, "beta": 110.56}, "sites": [["Au", "2a", 0, 0, 0], ["Sb", "4i", 0.2055, 0, 0.7773], ["As", "4i", 0.4069, 0, 0.6708]], "relaxed_in": "r²SCAN+rVV10", "starting_structure": "a calculated one from the Alexandria database"}, "values": {"unscreened_plasma_energy_of_free_electrons_eV": 6.54, "least_unscreened_plasma_energy_over_polarisations_eV": 3.21, "polarisation_of_plasmon_and_onset": "in the direction in which the crystal conducts best", "lowest_plasmon_eV": 16.86, "interband_onset_eV": null, "reflectance_percent": {"450 nm": 77, "550 nm": 76, "633 nm": 78, "650 nm": 77}, "permittivity_at_633_nm": {"ε1": -19, "ε2": 33}, "interband_ε2": {"0.5 eV": 111, "0.75 eV": 77, "1 eV": 53, "1.25 eV": 40, "1.5 eV": 40, "2 eV": 31, "3 eV": 14, "5 eV": 3.3}, "plasmonic_quality_−ε1/ε2_at_633_nm": 0.58, "colour_CIELAB": {"L*": 90, "a*": 1, "b*": 0, "C*": 1}, "sunlight_absorbed_by_an_opaque_piece_percent": 24, "daylight_through_a_10_nm_film_percent": 13, "width_of_hyperbolic_range_eV": 0.66, "absorption_of_a_small_sphere_in_water_um2_per_um3": {"400 to 700 nm": 6.8, "700 to 1350 nm": 1.7}, "mean_interband_ε2_from_800_to_2500_nm": 59}, "ground_state": {"method": "r²SCAN+rVV10", "program": "dft", "energy_above_hull_meV_per_atom": 100, "magnetic_order": "none"}, "notes_on_the_results": {"notes": ["The free electrons' plasma energy is 6.54 eV (7.8 at 46° from c, 7.6 at 26° from b and 3.2 at 19° from a). The plasmon is given for light polarised in the direction in which the crystal conducts best. With the transitions between bands, the lowest plasmon lies at 16.86 eV, where that polarisation's ε₁ rises through zero and ε₂, with the free electrons' part, is 0.53.", "Up to 8 eV, the mean ε₂ of the transitions between bands has local peaks of 114 at 0.5 eV and 4.6 at 7.0 eV. For light polarised in the direction in which the crystal conducts best, the ε₂ of the transitions between bands is already over 1 at 0.3 eV, the lowest energy that is looked at, so no onset is given. A clear window, in which it stays under 1 just above the plasmon, is looked for only where the plasmon lies under 5 eV.", "At 633 nm, by axis, ε is −37 + 23i at 33° from c, −31 + 23i nearly perpendicular to the ac plane and 11 + 53i at 12° from a. Depending on the polarisation, the reflectance runs from 66 to 85%, a contrast of 19 points.", "The absorption of a small sphere of it in water has no strong, clear peak between 0.5 and 5 eV, but rises to 158 μm² per μm³ by 5 eV. The sphere's plasmon needs ε₁ near −3.5 and a small ε₂.", "From 0.88 eV to 1.54 eV the crystal is hyperbolic: ε₁ is negative for one polarisation and positive for another, and in both larger in size than ε₂. The loss matters least at 1.12 eV, where ε is −65 + 52i along b and 29 + 21i at 17° from a. Its lower end is set by the negative ε₁, and just beyond it ε is −94 + 95i at 16° from b. Its upper end is set by the positive ε₁, and just beyond it ε is 40 + 41i at 14° from a.", "The remaining notes are on the crystal's structure and ground state.", "The crystal's relaxation began in space group P-1 with 5 atoms in the primitive cell, and ended within 0.03 Å of the higher symmetry of space group C2/m."]}, "run_times": {"this_property": ["r²SCAN+rVV10 single point with independent-particle optics (5 atoms, 588 k-points, 294-point k-mesh for the optics, 75 bands, k·p interpolation between the k-points): 53 s on 16 vCPUs (Intel Xeon)."]}}